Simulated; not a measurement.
{"formula": "Ca3PdSn3Ge2", "space_group": "P-62m", "property": "Bader charges", "method": {"name": "r²SCAN, with Bader's analysis of the density", "program": "our DFT code", "known_error": "In our tests on over 100 crystals, our DFT code's and VASP's mean charges of an element differed by 0.01 e in the median, and by about 0.3 e at most, in perchlorates, where our DFT code's match a calculation with all the electrons."}, "notes": ["A Bader charge is not an oxidation state: in a salt it's usually smaller, and in an alloy it also counts how the atoms share the space.", "Our own script averages the atoms' charges, and gives any maximum of the density on a bond between two like atoms of a non-metal or metalloid to those atoms.", "Electrons between the atoms, as in an electride, count as an atom's unless the density has a maximum there.", "The values leave out spin–orbit coupling."], "structure": {"cell": {"a": 7.47, "c": 4.414}, "sites": [["Ca", "3f", 0.4097, 0, 0], ["Pd", "1a", 0, 0, 0], ["Sn", "3g", 0.7559, 0, 0.5], ["Ge", "2d", "1/3", "2/3", 0.5]], "relaxed_in": "r²SCAN", "starting_structure": "a calculated one from the Alexandria database"}, "values": {"mean_charges_e": {"Ca": 1.38, "Pd": -0.93, "Sn": -0.22, "Ge": -1.26}, "mean_basin_volumes_Å3": {"Ca": 14.5, "Pd": 23.3, "Sn": 28.0, "Ge": 31.3}}, "ground_state": {"method": "r²SCAN", "program": "our DFT code", "energy_above_hull_meV_per_atom": 24, "magnetic_order": "none"}, "run_times": {"this_property": ["Our DFT code, r²SCAN single point with Bader charges (9 atoms, 539 k-points): 40 s on 4 vCPUs (AMD EPYC)."]}}